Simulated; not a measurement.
{"formula": "TlBeInF4", "space_group": "P2_1/m", "property": "effective masses", "method": {"name": "r²SCAN without spin–orbit coupling or phonons, as the bare bands' conductivity masses, averaged over each edge's carriers at 300 K", "program": "The DFT code and BoltzTraP2 26.3.1", "known_error": "In our tests against HSE06 with spin–orbit coupling, r²SCAN's mean masses were 8% off for the electrons of 12 semiconductors and 13% off for the holes of nine, which were mostly too light."}, "notes": ["A carrier's mass is the harmonic mean over directions.", "The distance to the next band is the least at one k-point, among the states within 0.1 eV of the edge.", "Spin–orbit coupling on its heavy atoms can change the masses markedly.", "Coordinates of k are in the reciprocal axes of the conventional cell.", "The remaining notes are on the crystal's structure and ground state.", "Without spin–orbit coupling, the gap in r²SCAN of a halide of Tl or Pb is typically about 10% too narrow.", "With spin–orbit coupling a gap in r²SCAN is usually too narrow, so it needn't be nearer the real one than the gap without."], "structure": {"cell": {"a": 5.9, "b": 5.616, "c": 7.173, "beta": 101.07}, "sites": [["Tl", "2e", 0.2191, 0.25, 0.0932], ["Be", "2e", 0.4974, 0.25, 0.7184], ["In", "2e", 0.8302, 0.25, 0.4335], ["F", "2e", 0.4588, 0.25, 0.4978], ["F", "2e", 0.7617, 0.25, 0.7915], ["F", "4f", 0.3877, 0.0246, 0.7921]], "relaxed_in": "r²SCAN", "starting_structure": "a calculated one from the Alexandria database"}, "values": {"electron_mass_mₑ": 0.93, "electron_masses_by_direction_mₑ": {"along b": 0.63, "at 4° from c": 0.68, "at 4° from the normal to the bc plane": 5.2}, "electron_density_of_states_mass_mₑ": 2.1, "effective_density_of_conduction_states_at_300_K_per_cm3": 7.4e+19, "conduction_bottom_at": "near k = (0, 0.16, 0)", "distance_to_the_next_conduction_band_eV": 0.27, "hole_mass_mₑ": 0.65, "hole_masses_by_direction_mₑ": {"along b": 0.27, "at 5° from c": 1.4, "at 5° from the normal to the bc plane": 4.8}, "hole_density_of_states_mass_mₑ": 1.2, "effective_density_of_valence_states_at_300_K_per_cm3": 3.5e+19, "valence_top_at": "zone-boundary point k = (0, 0, 0.5)", "distance_to_the_next_valence_band_eV": 2.45}, "ground_state": {"method": "r²SCAN", "program": "dft", "energy_above_hull_meV_per_atom": 20, "magnetic_order": "none"}, "run_times": {"this_property": ["r²SCAN single point with band energies, 6 runs (14 atoms, 40 k-points): from 8 s (bands at 116 k-points) to 20 s (bands at 320 k-points) on 16 vCPUs, summing to 72 s.", "r²SCAN single point with band energies (14 atoms, 40 k-points, bands at 1 k-point): 5 s on 4 vCPUs (AMD EPYC).", "BoltzTraP2, band interpolation and Boltzmann transport (14 atoms, 3 bands, 692 irreducible k-points): 33 s on 4 vCPUs (AMD EPYC).", "Together these used 22 vCPU-minutes."]}}